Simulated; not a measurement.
{"formula": "SrCrO4", "space_group": "I4_1/a", "property": "point defect", "of": {"defect": "Co on Cr's site"}, "method": {"name": "r²SCAN supercell at one k-point, searched from several starting structures in PBEsol, corrected for its size, and set against HSE06's band edges", "program": "VASP 6.6.1, with our DFT code for the band edges and the permittivity, and pydefect 0.10.1 for the correction", "known_error": "Twenty-nine levels of Ti to Cu, nearly all in tetrahedral semiconductors, were 0.2 eV from measured ones on average, but both in gaps of over 3.5 eV were 0.8 too high; formation energies were 0.5 eV off for Schottky and Frenkel pairs, nearly all in halides, and a like calculation of neutral oxygen vacancies was 0.8 eV off."}, "notes": ["Charges from +1 to −4 were calculated, in a supercell of 60 atoms whose images lie 10.3 Å apart. There, at one mean-value k-point, away from Γ, VASP relaxed 28 defect structures with PBEsol, and then, with r²SCAN, the best at each charge that the defect held. A relaxation stops, often at its first step in the second functional, once it is predicted to gain under 4 meV more in the first or 8 meV in the second, and that gain is counted. One that runs out of steps may have up to 50 meV left. The size correction (after Kumagai and Oba) uses a static permittivity of 8.1 to 12.0 by axis.", "Only the nearest neighbours are listed, so longer bonds may be left out.", "The remaining notes are on the crystal's structure and ground state.", "In a chromate or an alkali metal's vanadate, the gap in r²SCAN can be too wide, as four were by 15 to 23% in our tests."], "caution": "Some of these results are doubtful; see the notes after them.", "values": {"stable_charges": null, "transition_levels": null, "formation_energy_with_fermi_level_at_valence_band_top_eV": null, "formation_energy_with_fermi_level_in_mid_gap_eV": null}, "structure": {"origin_choice": 2, "cell": {"a": 5.189, "c": 12.325}, "sites": [["Sr", "4a", 0, 0.25, 0.125], ["Cr", "4b", 0, 0.25, 0.625], ["O", "16f", 0.1067, 0.0101, 0.6995]], "relaxed_in": "r²SCAN", "starting_structure": "a calculated one from the Open Quantum Materials Database"}, "ground_state": {"method": "r²SCAN", "program": "our DFT code", "energy_above_hull_meV_per_atom": 14, "magnetic_order": "none"}, "notes_on_the_results": {"notes": ["The band edges are HSE06's, by our DFT code, 3.8 eV apart. Aligned by the mean electrostatic potential, HSE06's valence-band top lies 0.68 eV below r²SCAN's, and its conduction-band bottom 0.47 eV above r²SCAN's, whose gap is 2.70 eV with the supercell's settings. Unless it is said below, a deep level stays put while those edges move, so its depth changes by that edge's shift.", "The defect's levels aren't settled, since at a charge of −4 a run didn't finish or didn't settle.", "The study goes on without counting those runs of the defect, so none of the numbers below is settled. That leaves no calculated state at a charge of −4, though one there may be stable. It may lie far lower, so any formation energy below may be far too high, and any charge beyond those that were calculated is a guess. As the Fermi level rises through the gap, the defect's charge goes from +1 to 0, then −1, then −2. (+1/0) lies 1.21 eV above the valence-band top and 2.64 eV below the conduction-band bottom. (0/−1) lies 2.12 eV above the valence-band top and 1.73 eV below the conduction-band bottom. (−1/−2) lies 3.02 eV above the valence-band top and 0.83 eV below the conduction-band bottom.", "At a charge of −2, with five unpaired electrons and 66% of the atoms' spin on one Co, it has 4 O at 1.79 Å, where Cr had 4 O at 1.64 Å. At a charge of −1, with four unpaired electrons and 65% of the atoms' spin on one Co, it has 4 O at 1.73 Å, where Cr had 4 O at 1.64 Å. At a charge of 0, with one unpaired electron and 53% of the atoms' spin on one Co, it has 4 O at 1.65 Å, where Cr had 4 O at 1.64 Å. At a charge of +1, with two unpaired electrons and 47% of the atoms' spin on one Co, it has 4 O at 1.62 Å, where Cr had 4 O at 1.64 Å.", "Formation energy, not settled: 2.97 eV with the Fermi level in mid-gap (1.76 eV at the valence-band top and 0.41 eV at the conduction-band bottom), under the conditions of growth that favour the defect most, with chemical potentials, counted from the elements at 0 K, of −1.89 eV for Co and −5.72 eV for Cr, in equilibrium with O₂ gas at 1000 K and 1 bar, solid SrCo₃O₆ (structure by analogy) and solid Sr₅Co₄O₁₂ from the Materials Project.", "At a charge of +1 the defect can capture an electron from the conduction-band bottom, which frees 2.64 eV. Its luminescence isn't settled, since its levels aren't, so these numbers are only for information. The atoms then move, by 2.2 amu^½ Å in mass-weighted distance, and give 0.66 eV to phonons, so the emission peaks at 1.98 eV. Of that relaxation, 0.38 eV is the correction for the cell's size, mostly for the ions' polarisation beyond it. The motion and its forces are only those within the cell. By the forces that set off that motion, the phonons' mean energy is 70 meV, and so the Huang–Rhys factor is 9.4. That makes the band 0.51 eV wide at half its height in the cold, and 0.54 eV at 300 K. The two states' parabolas cross 1.5 eV up, which is the classical barrier to capture without light. Any error in HSE06's gap passes into these energies.", "Where Co has a partly filled d or f shell, its levels are less sure, since r²SCAN misplaces such a shell. The spin isn't settled, since with three unpaired electrons the charge of 0 lies only about 0.12 eV higher than with one; and with three unpaired electrons the charge of −2 lies only about 0.14 eV higher than with five.", "These further numbers aren't settled. A state at a charge of −4 isn't counted, since the run of another spin didn't settle. If it is counted, then by r²SCAN's own states, at +1, 0, −1, −2, −3 and −4, the uncounted state at a charge of −4 misses being stable by 1.27 eV. A carrier in a wide orbital is counted from its band edge there, and moves with it from r²SCAN to HSE06. The energy of so spread an electron depends on the cell. At its one k-point, the perfect crystal's lowest empty level lies 0.07 eV above the conduction-band bottom.", "The remaining notes are on the crystal's structure and ground state.", "The crystal lies 14 meV per atom above another structure of this formula, a measured one (COD 9014695) in space group P2_1/c."]}, "run_times": {"this_property": ["Our DFT code, r²SCAN single point (12 atoms, 75 k-points): 6 s on 4 vCPUs (Intel Xeon 6975P-C).", "Our DFT code, HSE06 single point with band energies (12 atoms, 75 k-points, bands at 2 k-points): 30 s on 16 vCPUs (Intel Xeon).", "Our DFT code, r²SCAN single point with band energies (12 atoms, 128 k-points, bands at 4 k-points): 11 s on 4 vCPUs (Intel Xeon).", "Our DFT code, r²SCAN DFPT Γ-point phonons, permittivity and Born charges with their ground state (12 atoms, 128 k-points, further k-points of its own for the field's response): 23 s on 16 vCPUs (AMD EPYC).", "pydefect, finite-size charge corrections, 35 runs: 2 to 4 s each on 4 vCPUs, summing to 83 s.", "Its runs, timed or not, include those on the perfect crystal, and any on an element, but not those behind its hull of competing phases."]}}